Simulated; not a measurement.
{"formula": "CuIrF6", "space_group": "P-1", "property": "infrared spectrum", "method": {"name": "PBEsol+U (U = 7 eV on Cu and 2.5 eV on Ir), from the harmonic vibrations at Γ and the Born charges", "program": "dft", "known_error": "In our tests of r²SCAN on 200 measured infrared and Raman lines of 41 crystals, half of the frequencies were within 1.6% and nine in ten within 7%, soft ones worst, but no intensity was compared with a measurement; none of those tests was on a magnet or was in PBEsol+U."}, "notes": ["By symmetry, the optical modes are 9Ag, seen in Raman spectra alone; and 12Au, seen in infrared spectra alone.", "Only a few kinds of bond are examined in naming a mode's motion, so it may also stretch others.", "The lines are at their harmonic, transverse frequencies. Stability away from Γ wasn't calculated. Intensities are areas, averaged over directions and for a mole of the formula as it's written. A relative one has the largest as 100, and is null where symmetry forbids the line. Only the main shares of the kinetic energy are given.", "The values leave out spin–orbit coupling.", "The remaining notes are on the crystal's structure and ground state.", "The magnetic orders were compared without spin–orbit coupling, which is strong on Ir, and can change which is lowest.", "r²SCAN can choose the wrong magnetic order, or give one to a crystal that really has none."], "caution": "Some of these results are doubtful; see the notes after them.", "values": {"infrared_active_lines": 12, "strongest_line_cm-1": 556, "its_intensity_km_per_mol": 588, "total_intensity_km_per_mol": 2090, "highest_polar_longitudinal_frequency_cm-1": 642, "lines": [{"frequency_cm-1": 123, "symmetry": "Ag", "relative_intensity": null, "raman_active": true, "kinetic_energy": "F 100%"}, {"frequency_cm-1": 139, "symmetry": "Ag", "relative_intensity": null, "raman_active": true, "kinetic_energy": "F 100%"}, {"frequency_cm-1": 142, "symmetry": "Au", "relative_intensity": 17, "raman_active": false, "kinetic_energy": "Cu 77%"}, {"frequency_cm-1": 177, "symmetry": "Au", "relative_intensity": 15, "raman_active": false, "kinetic_energy": "F 52%, Cu 44%"}, {"frequency_cm-1": 198, "symmetry": "Au", "relative_intensity": 6, "raman_active": false, "kinetic_energy": "F 60%, Cu 33%"}, {"frequency_cm-1": 205, "symmetry": "Ag", "relative_intensity": null, "raman_active": true, "kinetic_energy": "F 100%"}, {"frequency_cm-1": 208, "symmetry": "Au", "relative_intensity": 2, "raman_active": false, "kinetic_energy": "F 73%, Ir 15%"}, {"frequency_cm-1": 221, "symmetry": "Au", "relative_intensity": 4, "raman_active": false, "kinetic_energy": "F 62%, Cu 27%"}, {"frequency_cm-1": 238, "symmetry": "Ag", "relative_intensity": null, "raman_active": true, "kinetic_energy": "F 100%"}, {"frequency_cm-1": 239, "symmetry": "Au", "relative_intensity": 4, "raman_active": false, "kinetic_energy": "F 64%, Ir 25%"}, {"frequency_cm-1": 243, "symmetry": "Ag", "relative_intensity": null, "raman_active": true, "kinetic_energy": "F 100%"}, {"frequency_cm-1": 287, "symmetry": "Au", "relative_intensity": 7, "raman_active": false, "kinetic_energy": "F 85%"}, {"frequency_cm-1": 293, "symmetry": "Ag", "relative_intensity": null, "raman_active": true, "kinetic_energy": "F 100%"}, {"frequency_cm-1": 351, "symmetry": "Au", "relative_intensity": 7, "raman_active": false, "kinetic_energy": "F 78%, Cu 16%", "motion": "stretches Cu–F"}, {"frequency_cm-1": 406, "symmetry": "Au", "relative_intensity": 9, "raman_active": false, "kinetic_energy": "F 67%, Cu 23%"}, {"frequency_cm-1": 523, "symmetry": "Ag", "relative_intensity": null, "raman_active": true, "kinetic_energy": "F 100%", "motion": "stretches Ir–F"}, {"frequency_cm-1": 548, "symmetry": "Au", "relative_intensity": 93, "raman_active": false, "kinetic_energy": "F 86%", "motion": "stretches Ir–F and Cu–F"}, {"frequency_cm-1": 556, "symmetry": "Au", "relative_intensity": 100, "raman_active": false, "kinetic_energy": "F 86%", "motion": "stretches Ir–F"}, {"frequency_cm-1": 561, "symmetry": "Ag", "relative_intensity": null, "raman_active": true, "kinetic_energy": "F 100%", "motion": "stretches Ir–F"}, {"frequency_cm-1": 570, "symmetry": "Au", "relative_intensity": 93, "raman_active": false, "kinetic_energy": "F 83%, Ir 17%", "motion": "stretches Ir–F"}, {"frequency_cm-1": 624, "symmetry": "Ag", "relative_intensity": null, "raman_active": true, "kinetic_energy": "F 100%", "motion": "stretches Ir–F"}]}, "structure": {"cell": {"a": 4.848, "b": 4.959, "c": 5.358, "alpha": 62.77, "beta": 88.93, "gamma": 61.37}, "sites": [["Cu", "1a", 0, 0, 0], ["Ir", "1f", 0.5, 0, 0.5], ["F", "2i", 0.1099, 0.1411, 0.2586], ["F", "2i", 0.2461, 0.1533, 0.7529], ["F", "2i", 0.4194, 0.4725, 0.2614]], "relaxed_in": "r²SCAN", "starting_structure": "a calculated one, made by putting other elements into a structure from the Materials Project or the Crystallography Open Database and relaxing it with the learned potential PET-OMat"}, "ground_state": {"method": "r²SCAN", "program": "dft", "energy_above_hull_meV_per_atom": 0, "magnetic_order": "ferromagnetic"}, "notes_on_the_results": {"notes": ["In r²SCAN the gap is under 0.3 eV, so the crystal was relaxed again in PBEsol+U, with a U of 7 eV on Cu and 2.5 eV on Ir. These results are for that crystal, and the structure that is given is the one from which it began. The new cell is 2.4% larger, and its gap on the k-mesh is 0.93 eV.", "The second strongest line, at 548 cm⁻¹, is 93% as strong as the strongest, so a small error could make them change places.", "The Born charges, as means over directions and each element's atoms, are 2.65 for Cu, 3.39 for Ir and −1.01 for F. A line's dipole needn't follow from the mean Born charges, since their principal values run from 2.66 to 3.88 for Ir and from −2.26 to −0.32 for F.", "The remaining notes are on the crystal's structure and ground state.", "The crystal's relaxation began in space group R-3 with 8 atoms in the primitive cell, and didn't keep that symmetry.", "Without a U, the gap in r²SCAN of a compound with moments on an open d shell can be several times too narrow."]}, "run_times": {"this_property": ["PBEsol+U single point, 5 runs (spin-polarised): from 10 s (32 atoms, 24 k-points) to 56 s (32 atoms, 128 k-points) on 16 vCPUs (AMD EPYC), summing to 2.2 min.", "PBEsol+U search for the lowest filling of the orbitals (32 atoms, 9 k-points, spin-polarised, light settings): 5.4 min on 4 vCPUs (AMD EPYC).", "PBEsol+U relaxation (32 atoms, 48 k-points, spin-polarised, 12 steps): 1.8 min on 16 vCPUs (AMD EPYC).", "PBEsol+U single point with band energies, 2 runs (8 atoms, 432 k-points, spin-polarised): 15 s (bands at 112 k-points) and 20 s (bands at 656 k-points) on 16 vCPUs (AMD EPYC).", "PBEsol+U DFPT Γ-point phonons, permittivity and Born charges with their ground state (8 atoms, 240 k-points, further k-points of its own for the field's response, spin-polarised): 2.0 min on 16 vCPUs (AMD EPYC).", "Together these used 2.1 vCPU-hours."]}}